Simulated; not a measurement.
{"material": "amorphous SiO₂/largely crystalline HfO₂ with an oxide layer of 75% V and 25% Ge", "family": "dipole layers between amorphous silica and largely crystalline hafnia", "design": {"dopant": "Ge", "codopant": "V", "share": 75}, "added_cations_1e14_per_cm2": {"Ge": 1.81, "V": 5.44}, "method": "Learned potentials made this structure. NEP89 quenched the two films, and PET-MAD relaxed them, and then, with every mass set to 25 u, melted the middle of the stack at 5000 K, held it at 3200 K for 4.5 ps, cooled it to 1400 K in 9 ps and then to 100 K, and relaxed it. r²SCAN at 500 eV (PAW, Γ point, dipole correction) then relaxed it for up to 12 steps, towards 0.12 eV/Å. Atoms tagged 0 stayed where the potentials put them, and those tagged 2 moved as one body. The undoped stacks' and crystalline oxides' values were calculated beforehand in the DFT code, with the same PAW files. A threshold shift is the vacuum step of a blank, which is the same stack with a layer of HfO₂, less this stack's.", "check_against_measurements": "This method missed its check: for six elements, differences between mean shifts were 0.32 V off, where 0.25 was allowed and predicting no change gives 0.44. That supports a large change's direction, and not its size. The other quantities are unchecked. No measured shift was compared for Ge. No measured shift was compared for V.", "limits": "There is no silicon channel, gate metal or fixed charge, and the layer was put at the interface by hand. The potentials have no explicit long-range electrostatics. PET-MAD's energies favour large dipoles more than r²SCAN's do, so it probably exaggerates differences between layers. The slab's free faces can set its gap. The melt's height is fixed by an assumed volume for each oxide, which the added thickness mostly repeats.", "note": "This is one small glass. Its step scatters from glass to glass by 0.6 to 1.2 V, depending on the layer, so only the mean of many is a prediction. A state's shares are as the DFT code divides it among the atoms, and another division would give other shares.", "zero_of_the_shifts": "The blank only adds HfO₂ to HfO₂, which should shift nothing, yet its vacuum step lies 0.26 ± 0.05 V from that of the stack with no layer, for an unknown cause. So the zero of these shifts is unsure by about that much, and those from the blank were mostly more negative than the measured ones.", "threshold_shift_of_all_cells_V": {"mean": -0.283, "standard_error": 0.065, "cells": 126, "mean_from_the_stack_with_no_layer": -0.012}, "r2SCAN": {"vacuum_step_hafnia_less_silica_eV": -2.407, "slab_gap_eV": 0.704, "highest_filled_state_shares": {"O": 0.94, "Si": 0.05, "Hf": 0.0, "V": 0.0, "Ge": 0.0}, "lowest_empty_state_shares": {"O": 0.25, "Si": 0.0, "Hf": 0.03, "V": 0.71, "Ge": 0.0}, "threshold_shift_V": 0.863, "largest_force_left_eV_per_angstrom": 0.049, "dopants": {"Ge": {"effective_coordination_number": 3.89, "oxygen_bond_angstrom": 1.748, "share_of_its_oxygens_on_Si": 0.25, "share_of_its_oxygens_on_Hf": 0.38}, "V": {"effective_coordination_number": 3.96, "oxygen_bond_angstrom": 1.727, "share_of_its_oxygens_on_Si": 0.09, "share_of_its_oxygens_on_Hf": 0.65}}, "Si_O_Si_bridges": 45, "oxygens_on_one_Si": 7, "O_O_bonds": 0}, "structure_from_the_learned_potentials": {"cell_angstrom": [10.5, 10.5, 30.0], "elements": "O Si Si Si O O O Si O O O O O O O Si O O Si Si O O Si O O Si O O Si O Si O Si O Si O O O Si O O O O O Si Si O O O Si O O O O Si O O Si O O O O O Si O Si O Si Si Si O O O O O Hf O Hf O O Hf Hf Hf Hf Hf O O O Hf O O O O Hf O Hf O O O O O O O O O O O O O Hf O Hf Hf O Hf Hf O O O O Hf Hf O O O Hf O O Hf O Hf Hf Hf O O O Hf O O O O Hf O O V O V O O V O O Ge O O V O V Ge O O O O O O V O O O O O", "tags": "111010100110101011000100100011101000011111101111011010101000010100111010111121111111212121222221221212221222122122211111211122211122221122122121111111111111111111111111111", "positions_angstrom": [[9.67, 3.633, 12.227], [7.548, 8.596, 10.389], [9.356, 5.102, 11.677], [6.634, 8.382, 7.548], [5.503, 0.908, 12.284], [3.826, 2.789, 8.863], [6.48, 7.483, 10.878], [9.465, 2.589, 8.316], [0.504, 2.255, 7.852], [7.977, 5.058, 10.898], [3.051, 0.894, 11.381], [0.215, 10.23, 7.81], [4.032, 7.114, 9.934], [9.564, 5.928, 6.129], [4.569, 9.337, 11.121], [0.152, 10.073, 6.174], [1.605, 2.942, 10.252], [6.349, 2.933, 10.718], [8.408, 1.641, 5.879], [4.251, 2.934, 7.324], [5.741, 6.997, 7.55], [3.595, 9.998, 13.545], [5.97, 5.375, 7.471], [7.142, 5.053, 6.407], [5.623, 5.168, 11.698], [5.689, 0.572, 6.141], [8.088, 7.968, 7.005], [10.138, 7.206, 8.439], [9.39, 2.179, 11.534], [10.378, 5.626, 10.568], [6.527, 4.538, 10.51], [8.391, 1.663, 7.514], [2.762, 3.855, 9.653], [6.766, 9.087, 8.99], [2.854, 0.858, 6.187], [1.548, 0.157, 5.515], [4.211, 0.313, 5.471], [1.143, 0.595, 9.98], [10.398, 7.134, 9.983], [3.091, 3.004, 15.287], [2.358, 5.191, 8.703], [2.919, 10.081, 16.6], [3.077, 4.93, 10.901], [4.683, 4.481, 7.024], [1.597, 1.619, 11.267], [4.886, 7.777, 11.13], [4.607, 7.244, 12.648], [9.22, 2.35, 9.92], [3.076, 2.492, 6.262], [6.468, 2.17, 12.131], [1.506, 7.387, 10.238], [6.43, 4.784, 8.907], [9.091, 8.033, 10.485], [9.149, 4.119, 7.92], [5.525, 5.981, 13.11], [2.651, 0.53, 7.797], [9.404, 6.181, 12.871], [9.586, 7.378, 6.906], [9.504, 0.503, 5.481], [8.792, 3.213, 5.48], [6.974, 1.133, 5.291], [1.342, 4.691, 14.736], [6.045, 9.573, 6.636], [4.138, 0.03, 12.101], [5.433, 1.809, 7.178], [8.686, 4.574, 6.426], [7.548, 9.737, 11.559], [8.5, 6.946, 13.949], [2.668, 6.243, 9.966], [1.196, 0.878, 8.431], [8.014, 1.601, 12.236], [10.424, 8.464, 6.008], [8.362, 2.519, 21.068], [2.081, 2.648, 12.66], [1.474, 7.829, 21.072], [7.489, 4.344, 17.712], [10.192, 1.241, 22.894], [3.132, 3.405, 20.471], [5.052, 7.987, 21.075], [0.022, 5.719, 20.197], [10.228, 2.398, 16.934], [8.426, 1.094, 19.417], [10.182, 7.706, 20.037], [6.939, 8.854, 20.519], [6.692, 5.02, 24.283], [4.789, 5.191, 14.294], [4.943, 8.972, 24.647], [2.651, 5.139, 19.587], [4.943, 7.604, 23.177], [4.962, 2.517, 21.016], [3.187, 3.77, 22.697], [6.692, 6.488, 22.888], [10.195, 3.769, 22.7], [10.191, 5.018, 24.286], [3.19, 1.24, 22.892], [5.017, 3.344, 14.928], [4.939, 3.723, 24.647], [1.444, 8.969, 24.649], [6.52, 3.039, 16.317], [10.191, 6.488, 22.892], [3.701, 5.134, 17.013], [1.444, 3.722, 24.659], [1.441, 0.911, 24.709], [8.442, 0.915, 24.708], [3.6, 2.498, 18.812], [8.438, 6.167, 24.706], [6.699, 3.767, 22.7], [4.943, 0.913, 24.701], [6.433, 8.268, 18.715], [4.942, 2.354, 23.176], [6.699, 9.017, 22.694], [4.425, 9.912, 15.29], [1.441, 7.603, 23.174], [1.44, 6.165, 24.707], [8.442, 7.606, 23.175], [10.056, 3.896, 20.532], [8.104, 4.735, 19.643], [6.628, 5.981, 17.085], [6.168, 9.322, 13.882], [3.776, 10.34, 19.812], [10.192, 10.266, 24.28], [5.022, 1.168, 19.112], [6.718, 2.633, 18.931], [5.887, 0.369, 17.353], [3.193, 6.489, 22.892], [6.694, 10.269, 24.279], [10.194, 9.018, 22.693], [8.967, 9.758, 19.822], [6.655, 3.78, 20.619], [8.408, 7.559, 21.046], [1.441, 2.356, 23.183], [8.444, 2.358, 23.181], [3.191, 10.265, 24.279], [8.447, 3.723, 24.658], [8.637, 8.588, 13.681], [6.196, 3.119, 13.386], [3.191, 5.018, 24.284], [6.695, 1.24, 22.889], [5.253, 1.224, 15.159], [4.943, 6.166, 24.709], [8.445, 8.972, 24.65], [3.235, 8.589, 20.42], [3.191, 9.017, 22.692], [1.459, 8.851, 18.809], [1.993, 4.865, 16.329], [9.21, 6.61, 15.367], [3.96, 5.689, 18.669], [0.115, 1.276, 12.006], [0.394, 8.856, 16.209], [1.403, 9.73, 17.35], [0.623, 0.662, 17.674], [1.22, 6.34, 16.747], [1.632, 2.938, 14.247], [9.881, 2.543, 19.038], [5.263, 4.962, 19.614], [6.896, 1.231, 16.211], [8.388, 1.286, 17.294], [6.457, 7.764, 17.054], [10.19, 7.29, 16.615], [6.626, 0.331, 20.152], [9.529, 7.302, 18.189], [6.969, 6.474, 13.756], [7.67, 8.542, 16.351], [3.791, 7.334, 18.81], [9.1, 4.037, 16.775], [7.566, 9.904, 13.329], [7.718, 0.646, 14.805], [0.38, 2.088, 15.093], [5.036, 8.206, 16.162], [1.341, 2.822, 20.992], [1.301, 3.715, 17.302]]}, "structure_after_r2SCAN": {"cell_angstrom": [10.5, 10.5, 30.0], "elements": "O Si Si Si O O O Si O O O O O O O Si O O Si Si O O Si O O Si O O Si O Si O Si O Si O O O Si O O O O O Si Si O O O Si O O O O Si O O Si O O O O O Si O Si O Si Si Si O O O O O Hf O Hf O O Hf Hf Hf Hf Hf O O O Hf O O O O Hf O Hf O O O O O O O O O O O O O Hf O Hf Hf O Hf Hf O O O O Hf Hf O O O Hf O O Hf O Hf Hf Hf O O O Hf O O O O Hf O O V O V O O V O O Ge O O V O V Ge O O O O O O V O O O O O", "tags": "111010100110101011000100100011101000011111101111011010101000010100111010111121111111212121222221221212221222122122211111211122211122221122122121111111111111111111111111111", "positions_angstrom": [[9.818, 3.57, 12.251], [7.505, 8.542, 10.379], [9.309, 4.983, 11.678], [6.634, 8.382, 7.548], [5.562, 0.695, 12.283], [3.826, 2.789, 8.863], [6.44, 7.397, 10.818], [9.465, 2.589, 8.316], [0.504, 2.255, 7.852], [7.898, 4.7, 11.03], [3.177, 0.949, 11.222], [0.215, 10.23, 7.81], [3.967, 7.027, 9.833], [9.564, 5.928, 6.129], [4.536, 9.243, 10.99], [0.152, 10.073, 6.174], [1.584, 2.894, 10.274], [6.174, 2.775, 10.631], [8.408, 1.641, 5.879], [4.251, 2.934, 7.324], [5.741, 6.997, 7.55], [3.429, 9.895, 13.334], [5.97, 5.375, 7.471], [7.142, 5.053, 6.407], [5.518, 5.061, 11.597], [5.689, 0.572, 6.141], [8.088, 7.968, 7.005], [10.138, 7.206, 8.439], [9.42, 2.144, 11.52], [10.209, 5.553, 10.496], [6.45, 4.375, 10.47], [8.391, 1.663, 7.514], [2.727, 3.807, 9.648], [6.766, 9.087, 8.99], [2.854, 0.858, 6.187], [1.548, 0.157, 5.515], [4.211, 0.313, 5.471], [1.167, 0.523, 9.969], [10.33, 7.078, 9.984], [2.804, 2.997, 15.28], [2.275, 5.119, 8.7], [2.604, 9.935, 16.415], [3.014, 4.881, 10.902], [4.683, 4.481, 7.024], [1.632, 1.537, 11.23], [4.835, 7.677, 11.022], [4.497, 7.135, 12.524], [9.243, 2.336, 9.915], [3.076, 2.492, 6.262], [6.423, 2.046, 12.05], [1.432, 7.278, 10.309], [6.43, 4.784, 8.907], [9.041, 7.984, 10.493], [9.149, 4.119, 7.92], [5.364, 5.844, 13.008], [2.651, 0.53, 7.797], [9.273, 6.103, 12.83], [9.586, 7.378, 6.906], [9.504, 0.503, 5.481], [8.792, 3.213, 5.48], [6.974, 1.133, 5.291], [1.058, 4.569, 14.609], [6.045, 9.573, 6.636], [4.128, -0.054, 11.961], [5.433, 1.809, 7.178], [8.686, 4.574, 6.426], [7.481, 9.648, 11.588], [8.311, 6.79, 13.908], [2.598, 6.173, 9.948], [1.196, 0.878, 8.431], [8.004, 1.646, 12.174], [10.424, 8.464, 6.008], [8.056, 2.367, 20.975], [2.158, 2.424, 12.712], [1.165, 7.68, 20.978], [7.194, 4.174, 17.616], [9.881, 1.085, 22.808], [2.851, 3.309, 20.379], [4.736, 7.831, 20.992], [-0.326, 5.564, 20.159], [9.938, 2.271, 16.816], [8.133, 0.942, 19.32], [9.866, 7.552, 19.978], [6.602, 8.707, 20.437], [6.381, 4.864, 24.197], [4.57, 5.059, 14.168], [4.632, 8.816, 24.561], [2.244, 4.988, 19.434], [4.632, 7.448, 23.091], [4.659, 2.328, 20.932], [2.876, 3.614, 22.611], [6.38, 6.332, 22.802], [9.884, 3.614, 22.614], [9.88, 4.863, 24.2], [2.878, 1.085, 22.806], [4.742, 3.198, 14.757], [4.628, 3.567, 24.562], [1.133, 8.813, 24.563], [6.193, 2.902, 16.206], [9.88, 6.333, 22.807], [3.44, 4.993, 16.962], [1.133, 3.566, 24.574], [1.13, 0.756, 24.624], [8.13, 0.759, 24.622], [3.269, 2.353, 18.746], [8.127, 6.011, 24.62], [6.388, 3.612, 22.614], [4.632, 0.757, 24.616], [6.111, 8.128, 18.633], [4.631, 2.198, 23.09], [6.388, 8.861, 22.608], [4.129, 9.742, 15.125], [1.13, 7.448, 23.088], [1.129, 6.01, 24.621], [8.131, 7.45, 23.089], [9.758, 3.729, 20.45], [7.756, 4.59, 19.552], [6.286, 5.812, 17.067], [5.914, 9.078, 13.824], [3.491, 10.191, 19.744], [9.881, 10.11, 24.194], [4.704, 1.039, 19.055], [6.382, 2.509, 18.836], [5.589, 0.239, 17.278], [2.882, 6.334, 22.806], [6.383, 10.113, 24.193], [9.883, 8.862, 22.607], [8.69, 9.623, 19.727], [6.332, 3.632, 20.532], [8.078, 7.426, 20.96], [1.13, 2.201, 23.097], [8.133, 2.202, 23.095], [2.88, 10.109, 24.193], [8.136, 3.568, 24.572], [8.419, 8.434, 13.721], [6.007, 2.967, 13.296], [2.88, 4.862, 24.198], [6.384, 1.084, 22.803], [4.943, 1.066, 15.067], [4.632, 6.01, 24.624], [8.134, 8.816, 24.564], [2.921, 8.445, 20.329], [2.88, 8.861, 22.606], [1.217, 8.746, 18.686], [1.747, 4.714, 16.196], [8.961, 6.405, 15.34], [3.605, 5.546, 18.605], [0.135, 1.212, 11.98], [0.069, 8.726, 16.134], [1.112, 9.608, 17.225], [0.34, 0.55, 17.556], [1.023, 6.235, 16.6], [1.387, 2.825, 14.152], [9.572, 2.409, 18.925], [4.798, 4.766, 19.688], [6.561, 1.099, 16.133], [8.061, 1.163, 17.189], [6.139, 7.596, 16.982], [9.961, 7.119, 16.545], [6.337, 0.182, 20.043], [9.309, 7.137, 18.122], [6.796, 6.29, 13.702], [7.395, 8.324, 16.308], [3.478, 7.195, 18.733], [8.792, 3.886, 16.66], [7.312, 9.717, 13.348], [7.414, 0.486, 14.737], [0.134, 1.973, 14.991], [4.742, 8.077, 16.075], [1.052, 2.703, 20.901], [0.983, 3.614, 17.176]]}, "run_times": ["melt and quench of 2 cells with the learned potential PET-MAD, 64 runs (171 atoms): 2,425 to 5,981 s each on 4 vCPUs (AMD EPYC, Intel Xeon).", "r²SCAN relaxation, 128 runs (171 atoms): 120 to 1,253 s each on 16 vCPUs (AMD EPYC, Intel Xeon).", "HSE06 single point, 4 runs (171 atoms): 640 to 1,909 s each on 16 vCPUs (AMD EPYC, Intel Xeon)."]}